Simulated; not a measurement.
{"fragment": "HBr", "formula": "HBr", "covered_by": "Br*, 8 in the cell, or 6.5 a nm²", "face": "tetragonal MoSi₂(112)", "about": "Part of a network of reactions for the thermal atomic layer deposition of MoSi2 on itself. The slab was cut from the crystal at rev-vdW-DF2's lattice (a = 3.215, c = 7.867 Å), and is 8.3 Å thick, with its lowest 57% of atoms held and Si outermost. In rev-vdW-DF2 it had the lowest surface energy of 19 endings of 9 low-index faces that aren't polar, each in its smallest cell, at chemical potentials midway between those of the film's equilibria with its two neighbouring solids. In rev-vdW-DF2's tests of this slab with Cl, CO and an adatom, a finer k-mesh than the energies' moved an energy of adsorption by up to 0.02 eV (1.8%), a wider cell (where the site was the same) by 0.03 eV (2.3%), and more held layers by 0.09 eV (7.4%), where the percentages are of those energies' mean size. Its outer atoms shift off their symmetric places, in patterns that lie within 0.02 eV a cell of one another. The film is taken to be this form of the crystal, though it may grow in another, or be amorphous.", "method": "Plane-wave PAW DFT in our DFT code. rev-vdW-DF2 made the structures and vibrations, from starts that learned potentials proposed, and r²SCAN+rVV10, optB88-vdW and RPBE are single points on those structures. optB88-vdW is close kin to rev-vdW-DF2, so their agreement shows little. RPBE has no dispersion, so it binds large fragments too weakly, to the slab and to each other. A star marks what is adsorbed. Energies are electronic, with no zero-point energy unless they say so. PET-MAD ran with D3 dispersion. The slab is Mo24Si60, with its lowest 48 atoms held, in a cell of 1.24 nm² by 27.5 Å, with a dipole correction. Its k-mesh is 2×2 shifted for structures and 3×3 for energies, which are extrapolated from a Gaussian smearing of 0.2 eV. Each energy had a search for lower electronic states. rev-vdW-DF2's also tested for a magnet, and the other methods have spin only where it found one. In a bond or a structure the slab's atoms are marked (s) and the layer's (l), and z is from the slab's highest atom under the layer alone. Atoms count as bonded within 1.22 times the sum of their covalent radii plus 0.1 Å, and hollows of different stacking aren't told apart. Wavenumbers are with the slab held still, so by the reduced mass the stretch of a bond to one of its atoms is too low, by up to about half where that atom is much the lighter. The layer is held still too, so the stretch of a heavy atom's bond to one of its light atoms can be several times too low. The layer's copies are spectators, and whatever the equation names is added to them. Every structure has that same count, which stay whole on the slab but are arranged anew, and its energy is taken against the layer alone, as its own search arranged it, which needn't be the lowest way. What is added can squeeze the spectators into the rest of a small cell, which can cost more than on a wide face at this coverage. Only a metal atom that is added, bare or in a complex, may bond to spectators, and not if one of its ligands is their like. Any other bond to one counts as another species, and so as another step. Whether such a layer would form, or last at a process's temperature, isn't tested here.", "the_layer_alone_in_rev-vdW-DF2": {"copies_by_their_bonds": {"Br to 1 Si": 6, "Br to 1 Mo and 1 Si": 2}, "it_rebuilds_the_face": "It moves atoms of the slab by up to about 0.9 Å."}, "known_errors": ["Against 9 binding energies of H, O and small molecules on Ru, Rh and Ir, derived from measurements, the mean absolute error was 0.33 eV (29% of the mean size) in rev-vdW-DF2, 0.49 (43%) in r²SCAN+rVV10, 0.33 (29%) in optB88-vdW and 0.29 (25%) in RPBE. In rev-vdW-DF2, all of them were too strong. RPBE's error is mostly that of NH₃ and two alkanes, which it binds too weakly or not at all. In rev-vdW-DF2, 7 differences between them of over 0.2 eV (0.61 on average) were 25% off, and 100% had the right sign. So rev-vdW-DF2 missed our pass mark (0.2 eV and 25%, with differences under 50% off and 85% right in sign). Trends between faces are barely tested. No measured case had a halogen, a precursor or a large ligand, or was on Mo or a compound.", "That check is of clean faces. Among spectators only two values were checked, water's binding among O on Ru and CO's barrier to burning among O on Rh (with 0.44 of a layer, against the measured 0.5), and the mean absolute error was 0.18 eV (20% of the mean size) in rev-vdW-DF2, 0.33 (37%) in r²SCAN+rVV10, 0.18 (21%) in optB88-vdW and 0.27 (30%) in RPBE. These are too few for a pass.", "A lower arrangement may exist. A fragment that is no step's reactant has seldom had such a start.", "Of 161 random states and tops on covered faces, a search twice as long from another seed found one lower by over 0.1 eV for 29 (18%), by 1.12 eV at most, and only a higher one for 25. It found one for 1 of the 2 that had none.", "In 14 random cases with no spin in the narrower cells, VASP's r²SCAN+rVV10 gave the saddles' heights over their two ends within 0.008 eV of this program's on average (1.0% of their mean size), and 0.04 eV at worst."], "search": "The learned potential PET-MAD relaxed 124 starts, and then 96 changes to the lowest. Some were set aside, as it broke up (13 starts); a spectator rose out of contact with the slab (3 starts); it bonded to a spectator (2 starts). Another learned potential relaxed the lowest again. DFT relaxed 4 of the proposed structures.", "reaction": "HBr(g) → HBr*", "its_energy_eV": {"covered": {"rev-vdW-DF2": -0.23, "r²SCAN+rVV10": -0.24, "optB88-vdW": -0.28, "RPBE": 0.05, "range": "0.33 eV, 165% of their mean size (0.05 eV without RPBE)", "signs": "differ, but only by RPBE's"}, "clean": {"rev-vdW-DF2": -0.3, "r²SCAN+rVV10": -0.32, "optB88-vdW": -0.34, "RPBE": 0.03}}, "rise_from_the_clean_face_eV": {"rev-vdW-DF2": 0.07, "r²SCAN+rVV10": 0.07, "optB88-vdW": 0.06, "RPBE": 0.03, "range": "0.04 eV, of values near zero (0.01 eV without RPBE)", "signs": "too near zero to tell"}, "in_rev-vdW-DF2": {"bonded": "it lies clear of the slab", "bonded_on_the_clean_face": "no bond to the slab", "bonds_to_the_slab_Å": "none, and the nearest contact is 4.12 Å", "own_bonds_Å": {"Br1–H2": 1.45}, "bader_charge_e": -0.02, "bader_charges_e": {"Br1": -0.16, "H2": 0.14}, "work_function_eV": {"the_layer_alone": 5.46, "with_it": 5.62}, "wavenumbers_cm-1": "27 29 35 228 278 2372", "to_the_nearest_spectators_Å": ["H2–Br(l) 2.59", "Br1–Br(l) 3.88", "Br1–Br(l) 3.96"], "structure_Å": "Br1 0.00 0.00 4.32; H2 0.06 1.13 3.42; Br(l) 0.55 3.36 2.20; Br(l) 0.99 -2.12 1.23; Br(l) -3.35 0.07 2.23"}, "notes_on_the_results": {"doubts": ["HBr*, with the layer, moves an atom of the slab by about 0.9 Å, so it doesn't simply lie on the face as that was cut."]}, "run_times": ["a search for a fragment's layers with the learned potential PET-MAD (102 atoms): 2,178 s on 16 vCPUs (AMD EPYC).", "anneals by molecular dynamics, and relaxations with a learned potential, and not DFT (92 atoms): 84 s on one shared H100.", "relaxations with a learned potential, and not DFT, 2 runs (92 to 94 atoms): 1 to 2 s each on one shared H100.", "rev-vdW-DF2 relaxation of a slab in our DFT code, 8 runs (92 to 94 atoms): 58 to 200 s each on 16 vCPUs (AMD EPYC, Intel Xeon).", "rev-vdW-DF2 single point on a slab in our DFT code, with a search for lower electronic states, 4 runs (92 to 94 atoms): 41 to 255 s each on 16 vCPUs (AMD EPYC, Intel Xeon).", "a search for a fragment's poses with the learned potential PET-MAD (86 atoms): 193 s on 16 vCPUs (AMD EPYC).", "a search for a fragment's poses among spectators with the learned potential PET-MAD (94 atoms): 835 s on 16 vCPUs (Intel Xeon).", "r²SCAN+rVV10 single point on a slab in our DFT code, with a search for lower electronic states, 2 runs (92 to 94 atoms): 123 to 133 s each on 16 vCPUs (AMD EPYC).", "optB88-vdW single point on a slab in our DFT code, with a search for lower electronic states, 2 runs (92 to 94 atoms): 49 to 57 s each on 16 vCPUs (AMD EPYC, Intel Xeon).", "RPBE single point on a slab in our DFT code, with a search for lower electronic states, 2 runs (92 to 94 atoms): 38 to 52 s each on 16 vCPUs (AMD EPYC, Intel Xeon).", "rev-vdW-DF2 force constants of an adsorbate by finite differences in our DFT code (94 atoms): 230 s on 16 vCPUs (Intel Xeon)."]}